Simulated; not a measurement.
{"formula": "BaY2Cl8", "space_group": "C2/c", "property": "orbital make-up of the electronic states", "method": {"name": "r²SCAN+rVV10, with Löwdin's projections of the states", "program": "our DFT code", "known_error": "In our tests on 61 crystals, our DFT code and VASP agreed within 0.05 eV on a centre and 1 point on a share nine times in ten, but another choice of orbitals often changes a share by 10 to 60% of itself, and typically moves a centre by 0.1 eV, or by 0.3 for an early metal's d and 0.7 for a metal's p."}, "notes": ["Our DFT code projects the states on free atoms' orbitals, made orthogonal by Löwdin's method, and our own script averages over energy, so counts and shares are approximate.", "A shell's centre is the mean energy of the middle 80% of its filled states, over all its element's atoms, and its marks are the means around their 10% and 90% points. Its count includes its share of the bonds, so a formally empty shell has one too.", "Energies are from the valence-band top, and states are counted down to −17 eV. A shell may have gaps between its marks, so its centre is a mean and needn't be a level. Weight in a distant band can pull a mark far out, and the centre too.", "The shares of the highest filled and the lowest empty state are means over any states that are degenerate with them. Those within 0.3 eV can differ, since a flatter band nearby can outweigh that state.", "The rest of the states lies in shells that aren't named, such as most elements' outer s, or in no orbital, as between the atoms. Most metals' empty p shells aren't projected on, so their neighbours' counts and shares take in part of that weight.", "The empty d shell of Ba is projected on for the shares, and not for the counts.", "The d shells of Ba and Y are wide enough to take in part of the neighbours' states, so their weight in the filled states can be too high.", "These states are calculated without spin–orbit coupling, which would split Ba 5p.", "The remaining notes are on the crystal's structure and ground state.", "The gap of a halide in r²SCAN+rVV10 is typically 25 to 35% too narrow, by our tests."], "caution": "The crystal's structure or ground state is in some doubt; see the notes after the results.", "structure": {"cell": {"a": 15.446, "b": 8.102, "c": 10.991, "beta": 121.37}, "sites": [["Ba", "4e", 0, 0.0619, 0.25], ["Y", "8f", 0.2771, 0.2188, 0.8291], ["Cl", "8f", 0.1346, 0.0356, 0.5926], ["Cl", "8f", 0.0578, 0.3673, 0.1487], ["Cl", "8f", 0.1254, 0.2738, 0.8756], ["Cl", "8f", 0.2321, 0.4007, 0.5964]], "relaxed_in": "r²SCAN+rVV10", "starting_structure": "a calculated one from the Alexandria database"}, "values": {"filled_shells": {"Ba 5p": {"electrons_per_atom": 6.0, "centre_eV": -10.65, "lower_mark_eV": -11.0, "upper_mark_eV": -10.6}, "Y 4d": {"electrons_per_atom": 1.6, "centre_eV": null, "lower_mark_eV": null, "upper_mark_eV": -0.8}, "Cl 3p": {"electrons_per_atom": 5.5, "centre_eV": -1.43, "lower_mark_eV": -2.8, "upper_mark_eV": -0.3}}, "shares_within_0.3_eV_of_the_valence_band_top_percent": {"Cl 3p": 96, "Y 4d": 2, "Ba 5d": 1, "the rest": 1}, "shares_within_0.3_eV_of_the_conduction_band_bottom_percent": {"Y 4d": 80, "Cl 3p": 10, "Ba 5d": 3, "the rest": 7}, "shares_of_the_highest_filled_state_percent": {"Cl 3p": 98, "Y 4d": 1, "the rest": 1}, "shares_of_the_lowest_empty_state_percent": {"Y 4d": 74, "Cl 3p": 10, "Ba 5d": 7, "the rest": 9}}, "ground_state": {"method": "r²SCAN+rVV10", "program": "our DFT code", "energy_above_hull_meV_per_atom": 32, "magnetic_order": "none"}, "notes_on_the_results": {"notes": ["Part of Y 4d lies far down, among the s bands, which pull its lower mark down to −13.6 eV, and can pull its centre too, which comes out at −3.52 eV, so neither is given as a value.", "The highest energy at which Ba 5p holds most of the states is −10.50 eV, and the next band begins 7.25 eV above that.", "The remaining notes are on the crystal's structure and ground state.", "The crystal's relaxation moved far from the starting structure."]}, "run_times": {"this_property": ["Our DFT code, r²SCAN+rVV10 single point with density of states, 2 runs (22 atoms, 4×4×4 k-mesh, 8×8×8 k-mesh for the density of states): 1.9 to 2.9 min each on 16 vCPUs (Intel Xeon).", "Of these, the runs added for the analysis of the shells (methods run: r²SCAN+rVV10) used 30 vCPU-minutes.", "Of these, the runs added for the analysis of the band edges (methods run: r²SCAN+rVV10) used 46 vCPU-minutes.", "A calculation may also rest on runs that weren't added for it."]}}